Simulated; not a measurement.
{"formula": "La2NiAs", "space_group": "Cmcm", "property": "relaxed structure and formation energy", "method": {"name": "r²SCAN+rVV10", "program": "dft"}, "notes": ["A learned potential took the relaxation's first steps, and DFT finished it. No distortion of lower symmetry was looked for, except any that an order of spins or orbitals brings, so the crystal may be unstable against one.", "The hull is built from a list of measured and predicted phases of these elements, in the same method. Most of those were relaxed by a learned potential and then loosely by DFT, which in a few left the potential's cell as it was.", "In our tests the cohesive energies of 22 transition metals missed by 0.4 eV per atom on average, and a compound carries its elements' errors in proportion.", "The states at the Fermi level are averaged over about 0.1 eV.", "A label such as La1 counts that element's sites, in the structure's order.", "The formation energy is relative to double hcp La, ferromagnetic fcc Ni and grey As.", "Our list of phases has no other structure of this formula, so none was compared."], "structure": {"cell": {"a": 4.196, "b": 24.054, "c": 4.313}, "sites": [["La", "4c", 0, 0.0618, 0.25], ["La", "4c", 0, 0.3126, 0.25], ["Ni", "4c", 0, 0.4781, 0.25], ["As", "4c", 0, 0.1862, 0.25]], "relaxed_in": "r²SCAN+rVV10", "before_relaxation": {"source": "a calculated one from the Alexandria database", "space_group": "Cmcm", "cell": {"a": 4.204, "b": 24.248, "c": 4.327}, "sites": [["La", "4c", 0, 0.0626, 0.25], ["La", "4c", 0, 0.3122, 0.25], ["Ni", "4c", 0, 0.4765, 0.25], ["As", "4c", 0, 0.1865, 0.25]]}}, "values": {"formation_energy_eV_per_atom": -0.964, "energy_above_hull_meV_per_atom": 79, "cohesive_energy_eV_per_atom": 5.07, "band_gap_eV": 0.0, "states_at_fermi_level_per_eV_per_atom": 0.61, "unenhanced_sommerfeld_coefficient_mJ_per_K2_per_mol_of_atoms": 1.44, "density_g_per_cm3": 6.28, "volume_Å3_per_atom": 27.21, "magnetic_order": "none", "dimensions_of_bonding": 3, "is_polar": false, "nearest_neighbours_Å": {"Ni–Ni": 2.4, "La–Ni": 2.91, "La–As": 2.99}, "neighbours": {"La1": "6 Ni (2 at 2.91 and 4 at 3.16 Å), 1 As at 2.99 Å and 2 La at 3.67 Å", "La2": "5 As (4 at 3.01 and 1 at 3.04 Å) [LaAs₅ square pyramid]", "Ni": "2 Ni at 2.40 Å (128° apart) and 6 La (2 at 2.91 and 4 at 3.16 Å)", "As": "6 La (1 at 2.99, 4 at 3.01 and 1 at 3.04 Å) [AsLa₆ octahedron]"}, "lowest_mixture_of_other_formulas": [{"formula": "LaAs", "space_group": "Fm-3m", "share_of_atoms": 0.5, "formation_energy_eV_per_atom": -1.834, "structure_is_from": "the Materials Project"}, {"formula": "LaNi", "space_group": "Cmcm", "share_of_atoms": 0.5, "formation_energy_eV_per_atom": -0.251, "structure_is_from": "the Materials Project"}], "energy_above_that_mixture_meV_per_atom": 79}, "notes_on_the_results": {"notes": ["Through its 1 As, La1 shares corners with 5 La (La–As–La 91 to 180°). Through its 5 As, La2 shares edges with 8 La, and corners with 9 La (La–As–La 91 to 180°). That count leaves out Ni.", "No lower state came from starting with parallel or opposed spins."], "on_the_method": {"known_error": "On compounds with a large volume per atom in our tests, it missed measured formation enthalpies by 0.06 eV per atom and volumes by 1.7% on average. Its competing phases and elements may have used any of our builds. Put on one zero, their energies agreed within 0.13 meV per atom in nine of ten, but about one magnetic run in fifty ended in another state."}}, "run_times": {"relaxation_and_ground_state": ["The learned potential PET-OMat, first guess at the structure, which DFT may not use (8 atoms): 9 s on 4 vCPUs (AMD EPYC).", "r²SCAN+rVV10 single point, 6 runs (8 atoms): from 13 s (160 k-points, light settings) to 38 s (160 k-points, spin-polarised, light settings) on 4 vCPUs (AMD EPYC), summing to 2.4 min.", "r²SCAN+rVV10 single point, 5 runs: from 9 s (8 atoms, 480 k-points) to 19 s (16 atoms, 80 k-points, spin-polarised, light settings) on 16 vCPUs (AMD EPYC), summing to 77 s.", "r²SCAN+rVV10 relaxation (8 atoms, 243 k-points, 6 steps): 13 s on 16 vCPUs (AMD EPYC).", "r²SCAN+rVV10 single point with band energies (8 atoms, 200 k-points, bands at 236 k-points): 24 s on 16 vCPUs (AMD EPYC).", "Together these used 41 vCPU-minutes."]}}